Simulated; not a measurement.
{"formula": "La2NiAl6Si4", "space_group": "R-3m", "property": "optical response and colour of a metal", "method": {"name": "r²SCAN", "program": "dft", "known_error": "In our tests on 21 metals, its reflectance near 633 nm missed the measured one by 4 percentage points in the median, but by 19 to 28 in copper, TiN and AuAl₂, and in an earlier test by 38 in VN."}, "notes": ["The spectrum is that of independent particles, without local fields or spin–orbit coupling. The free electrons' damping isn't calculated, but taken as 0.1 eV. The transitions between bands are smeared by 0.1 eV, and their lifetimes, which would smooth peaks and dips, are left out.", "A reflectance is a flat surface's at normal incidence, and the colour is that of its mirror reflection in daylight. They and ε are means over polarisations. The film is free-standing and has that mean ε, and the sunlight is AM1.5G. The sphere is far smaller than the wavelength, and a value for a range is a mean over photon energy. The dip is the lowest clear local minimum from 390 to 750 nm, and its place is only rough.", "r²SCAN misplaces the f levels of La, so the transitions from or to them are unreliable.", "The lowest plasmon is taken as the first energy at which ε₁ rises through zero with an ε₂ under 2, or under 5 if that zero is sharp. The strongest peak of energy loss can lie far higher. Over 8 eV ε₁ often grazes zero, so the plasmon can be many eV wide, and another zero could have counted. Its energy hasn't been tested against measurement."], "values": {"unscreened_plasma_energy_of_free_electrons_eV": 3.37, "least_unscreened_plasma_energy_over_polarisations_eV": 2.03, "polarisation_of_plasmon_and_onset": "across c", "lowest_plasmon_eV": 14.74, "interband_onset_eV": null, "reflectance_percent": {"450 nm": 47, "550 nm": 45, "633 nm": 49, "650 nm": 50}, "permittivity_at_633_nm": {"ε1": 4.8, "ε2": 19}, "dip_in_reflectance": {"wavelength_nm": 560, "reflectance_percent": 45}, "interband_ε2": {"0.5 eV": 20, "0.75 eV": 25, "1 eV": 19, "1.25 eV": 16, "1.5 eV": 18, "2 eV": 18, "3 eV": 18, "5 eV": 9.8}, "colour_CIELAB": {"L*": 74, "a*": 2, "b*": -1, "C*": 3}, "sunlight_absorbed_by_an_opaque_piece_percent": 50, "daylight_through_a_10_nm_film_percent": 26, "width_of_hyperbolic_range_eV": 0.0, "absorption_of_a_small_sphere_in_water_um2_per_um3": {"400 to 700 nm": 11, "700 to 1350 nm": 5.3}, "mean_interband_ε2_from_800_to_2500_nm": 20}, "structure": {"cell": {"a": 4.144, "c": 52.792}, "sites": [["La", "6c", 0, 0, 0.4314], ["Ni", "3a", 0, 0, 0], ["Al", "6c", 0, 0, 0.0453], ["Al", "6c", 0, 0, 0.1842], ["Al", "6c", 0, 0, 0.321], ["Si", "6c", 0, 0, 0.136], ["Si", "6c", 0, 0, 0.2709]], "relaxed_in": "r²SCAN", "starting_structure": "a calculated one, made by putting other elements into a structure from the Materials Project or the Crystallography Open Database and relaxing it with the learned potential PET-OMat"}, "ground_state": {"method": "r²SCAN", "program": "dft", "energy_above_hull_meV_per_atom": 0, "magnetic_order": "none"}, "notes_on_the_results": {"notes": ["The free electrons' plasma energy is 3.37 eV (3.9 across c and 2.0 along c). The plasmon is given for light polarised across c, where the crystal conducts best. That polarisation's ε₁ first rises through zero at 1.01 eV, but with an ε₂ of 17 that is too damped to count as a plasmon. The lowest zero that is sharp, or has little loss, is the plasmon at 14.74 eV.", "Up to 8 eV, the mean ε₂ of the transitions between bands has local peaks of 25 at 0.8 eV and 22 at 1.8 eV. For light polarised across c, the ε₂ of the transitions between bands is already over 1 at 0.3 eV, the lowest energy that is looked at, so no onset is given. A clear window, in which it stays under 1 just above the plasmon, is looked for only where the plasmon lies under 5 eV.", "At 633 nm, depending on the polarisation, it reflects 51% across c and 46% along c, a contrast of 6 points by the unrounded values.", "The absorption of a small sphere of it in water has no strong, clear peak between 0.5 and 5 eV, but rises to 47 μm² per μm³ by 5 eV. The sphere's plasmon needs ε₁ near −3.5 and a small ε₂.", "From 0.41 eV to 1.01 eV, ε₁ is negative for one polarisation and positive for another, and that is the widest of several such stretches. But to count as hyperbolic it has to be larger in size than ε₂ in both, and no such range is 0.05 eV wide. Within that stretch it comes nearest at 0.58 eV, where ε is −17 + 25i across c and 18 + 29i along c."]}, "run_times": {"this_property": ["r²SCAN single point with independent-particle optics (13 atoms, 256 k-points, 144 bands, k·p interpolation between the k-points): 75 s on 4 vCPUs (AMD EPYC)."]}}